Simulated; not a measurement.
{"formula": "Mg7Au2Ga", "space_group": "P3m1", "property": "Bader charges", "method": {"name": "r²SCAN, with Bader's analysis of the density", "program": "our DFT code", "known_error": "In our tests on over 100 crystals, our DFT code's and VASP's mean charges of an element differed by 0.01 e in the median, and by about 0.3 e at most, in perchlorates, where our DFT code's match a calculation with all the electrons."}, "notes": ["Sites are numbered by element in the order of the structure's list, and are given only where an element's atoms differ by 0.05 e or more.", "A Bader charge is not an oxidation state: in a salt it's usually smaller, and in an alloy it also counts how the atoms share the space.", "Our own script averages the atoms' charges, and gives any maximum of the density on a bond between two like atoms of a non-metal or metalloid to those atoms.", "Electrons between the atoms, as in an electride, count as an atom's unless the density has a maximum there.", "The values leave out spin–orbit coupling."], "values": {"mean_charges_e": {"Mg": 1.47, "Au": -3.54, "Ga": -3.2}, "charges_of_unlike_sites_e": {"Mg1": 1.48, "Mg2": 1.44, "Mg3": 1.45, "Mg4": 1.47, "Mg5": 1.48, "Mg6": 1.51, "Mg7": 1.45, "Au1": -3.23, "Au2": -3.84}, "mean_basin_volumes_Å3": {"Mg": 7.8, "Au": 52.3, "Ga": 48.7}}, "structure": {"cell": {"a": 4.607, "c": 11.297}, "sites": [["Mg", "1a", 0, 0, 0], ["Mg", "1a", 0, 0, 0.2574], ["Mg", "1a", 0, 0, 0.5273], ["Mg", "1b", "1/3", "2/3", 0.366], ["Mg", "1b", "1/3", "2/3", 0.8513], ["Mg", "1c", "2/3", "1/3", 0.1431], ["Mg", "1c", "2/3", "1/3", 0.6869], ["Au", "1a", 0, 0, 0.7642], ["Au", "1b", "1/3", "2/3", 0.1087], ["Ga", "1c", "2/3", "1/3", 0.4226]], "relaxed_in": "r²SCAN", "starting_structure": "a calculated one from the Alexandria database"}, "ground_state": {"method": "r²SCAN", "program": "our DFT code", "energy_above_hull_meV_per_atom": 56, "magnetic_order": "none"}, "run_times": {"this_property": ["Our DFT code, r²SCAN single point with Bader charges (10 atoms, 605 k-points): 40 s on 4 vCPUs (AMD EPYC)."]}}